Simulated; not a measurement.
{"reaction": "Ta(nPr)Cl4 → TaHCl4 + propene", "what": "β-Hydride elimination from nPr in tetrachloro(propyl)tantalum, in the gas", "ligands": {"nPr": "propyl"}, "about": "Each species is calculated as one uncharged molecule in vacuum, in its lowest form found, whatever its form in a real solid, liquid or vapour. Molecules are chosen to fill series, and some have never been made.", "series": ["β-Hydride elimination from X in TaCl4X, in the gas"], "method": {"program": "The DFT code, in Gaussian basis sets, with all electrons and scalar relativity (X2C).", "structures": "Shapes, conformers and spins were searched with the learned potential OrbMol-v2. The lowest few of each spin were then relaxed in PBE0-D3(BJ), which also gave the harmonic vibrations. That used x2c-TZVPPall on C and H, and the energies' basis on other atoms.", "energies": "Single points on those structures, each with a search for lower electronic states, in x2c-TZVPPall (quadruple zeta from K on) with added diffuse functions, and with no counterpoise correction. Open shells are unrestricted, and so is a singlet where that lowers it. Each species has the spin that is lowest in ωB97M-V, which is the main method. ωB97M(2) is a double hybrid.", "CCSD(T)": "On restricted Hartree–Fock orbitals, in x2c-TZVPPall, plus MP2's change on going to x2c-QZVPPall with added diffuse functions. Hf to Hg instead have cc-pwCVTZ-PP and cc-pwCVQZ-PP, with core potentials. The valence is correlated, with any shells just under it, and the rest is frozen. It isn't extrapolated to a complete basis.", "thermal_terms": "An ideal gas at 1 bar, of rigid rotors with PBE0-D3(BJ)'s unscaled harmonic vibrations. The entropy of modes under about 100 cm⁻¹ is damped by Grimme's formula. Only one conformer counts, so entropies and free energies of floppy molecules are rough. All the methods share these terms, and the spin–orbit shift.", "charges_and_bond_orders": "Intrinsic charges and spin populations come from the DFT code's own form of intrinsic atomic orbitals, and bond orders are Wiberg–Mayer indices in similar orbitals.", "spin_orbit_coupling": "Its shift is that of self-consistent two-component PBE0, in a triple-zeta basis with spin–orbit core potentials on heavy atoms. A light degenerate radical has its first-order lowering instead, and a free F, Cl or Br atom has its hydride's shift plus that lowering (an atom's from the DFT code's built-in PBE atom)."}, "check_against_measurements": "This kind of step is unchecked, as the check had no such case. On 16 measured enthalpies of reductive elimination (of H2, CH4, SiH4 or a halogen, mostly from groups 13 and 14), ωB97M-V is off by a mean of 11 kJ/mol (3.7%), and passes the marks that were set beforehand.", "check_of_the_search": "Of 139 random reactions that were searched again, with 2.5 times the effort and other random starts, 0 of 263 species and 2 of 32 saddles came out over 4 kJ/mol lower. The largest fall in a barrier was 41 kJ/mol (13%). The reaction enthalpies moved by a mean of 0.1 kJ/mol (0.04%). That leaves out 1 whose repeat hadn't ended.", "products_less_reactants": {"enthalpy_at_298_K_kJ_per_mol": {"ωB97M-V": 110.9, "PBE0-D3(BJ)": 122.1, "r²SCAN-D4": 115.4, "ωB97M(2)": 117.0, "CCSD(T)": 112.3}, "agreement": "The 5 values agree on its sign. They span 11 kJ/mol, or 10% of ωB97M-V's.", "its_parts_kJ_per_mol": {"ωB97M-V electronic energy": 126.2, "spin–orbit shift": 0.1, "PBE0-D3(BJ) zero-point energy": -15.8, "heating to 298 K": 0.5}, "PBE0-D3(BJ)_entropy_at_298_K_J_per_mol_K": 172, "ωB97M-V_Gibbs_energy_at_1_bar_kJ_per_mol": {"298 K": 60, "500 K": 23, "700 K": -14}, "D3(BJ)_dispersion's_part_of_PBE0's_value_kJ_per_mol": 17.2}, "barrier": {"path": "One step, in the reactant's spin, in which a hydrogen moves from the ligand's β carbon to the centre, through a four-membered ring. No other mechanism was searched, and one may be faster.", "search": "It's the lowest found in 16 tries with the learned potential OrbMol-v2, refined in PBE0-D3(BJ). Only the potential's own saddle, which lies close by, was followed downhill to both sides.", "check_against_measurements": "This reaction counts as unchecked, as the check had too few cases like it. A check on 9 measured activation energies (of β-hydride elimination from alkyls of B, Al and Ga, and of the decay of SiH4, Si2H6 and GeH4) missed its marks, as only 5 gave a saddle in PBE0. With ωB97M-V added for such saddles, 9 of the same cases give one, and ωB97M-V is off by a mean of 10 kJ/mol (6.3%), and most on Si2H6, whose saddle lies under its products. Its changes between like molecules are 83% off, and too few are clear for a verdict.", "notes": ["In enthalpy the saddle lies below the separate products, so parting those takes more than this barrier."], "from_the_separate_reactants_to_the_saddle_without_tunnelling": {"enthalpy_at_298_K_kJ_per_mol": {"ωB97M-V": 86.9, "PBE0-D3(BJ)": 93.6, "r²SCAN-D4": 90.1, "ωB97M(2)": 87.6, "CCSD(T)": 89.8}, "agreement": "The 5 values agree on its sign. They span 7 kJ/mol, or 8% of ωB97M-V's.", "its_parts_kJ_per_mol": {"ωB97M-V electronic energy": 98.5, "spin–orbit shift": 0.7, "PBE0-D3(BJ) zero-point energy": -10.5, "heating to 298 K": -1.8}, "PBE0-D3(BJ)_entropy_at_298_K_J_per_mol_K": -8, "ωB97M-V_Gibbs_energy_at_1_bar_kJ_per_mol": {"298 K": 89, "500 K": 90, "700 K": 89}, "D3(BJ)_dispersion's_part_of_PBE0's_value_kJ_per_mol": -4.2}, "saddle_in_PBE0-D3(BJ)": {"imaginary_wavenumber_cm⁻¹": 232, "breaking": [{"bond": "C–H", "length_Å": 1.785, "order": 0.2}, {"bond": "Ta–C", "length_Å": 2.456, "order": 0.37}], "forming": [{"bond": "Ta–H", "length_Å": 1.775, "order": 0.6}], "moving_hydrogen's_intrinsic_charge_e": -0.14, "centre's_intrinsic_charge_e": 1.25, "atoms_Å": "Ta 0.000 0.000 0.000; C -0.227 -2.056 3.002; C 0.754 -1.720 1.932; C 0.716 -2.253 0.667; H -1.185 -2.367 2.590; H -0.383 -1.231 3.695; H 0.190 -2.895 3.569; H 0.203 -0.031 1.763; H 1.689 -1.281 2.264; H 1.620 -2.309 0.076; H -0.107 -2.893 0.374; Cl 2.248 0.548 0.123; Cl -2.138 -0.641 0.606; Cl 0.061 -1.103 -2.035; Cl -0.624 2.163 -0.361"}}, "rates": {"method": "Transition-state theory for this one path, with no tunnelling or recrossing. It's capped where the step or its reverse would outrun the collisions of hard spheres 5 Å across. It's the forward rate alone, in the high-pressure limit, so a small molecule at a reactor's pressure can be far slower, and a surface far faster. The rates aren't checked against measurements, and an error of 10 kJ/mol changes one 8-fold at 300 °C. The methods share their entropies, whose error can be tenfold too, and isn't in the spread.", "200 °C": {"log10_of_the_rate_per_s": {"ωB97M-V": 3.1, "PBE0-D3(BJ)": 2.4, "r²SCAN-D4": 2.7, "ωB97M(2)": 3.0, "CCSD(T)": 2.8}, "spread_across_methods_in_powers_of_ten": 0.7, "in_ωB97M-V": {"set_by": "the saddle", "ΔH_kJ_per_mol": 86, "log10_of_the_prefactor_of_exp(−ΔH/RT)_per_s": 12.6}}, "300 °C": {"log10_of_the_rate_per_s": {"ωB97M-V": 4.9, "PBE0-D3(BJ)": 4.3, "r²SCAN-D4": 4.6, "ωB97M(2)": 4.9, "CCSD(T)": 4.7}, "spread_across_methods_in_powers_of_ten": 0.6, "in_ωB97M-V": {"set_by": "the saddle", "ΔH_kJ_per_mol": 86, "log10_of_the_prefactor_of_exp(−ΔH/RT)_per_s": 12.8}}, "400 °C": {"log10_of_the_rate_per_s": {"ωB97M-V": 6.2, "PBE0-D3(BJ)": 5.7, "r²SCAN-D4": 6.0, "ωB97M(2)": 6.2, "CCSD(T)": 6.0}, "spread_across_methods_in_powers_of_ten": 0.5, "in_ωB97M-V": {"set_by": "the saddle", "ΔH_kJ_per_mol": 86, "log10_of_the_prefactor_of_exp(−ΔH/RT)_per_s": 12.9}}}, "species": [{"species": "Ta(nPr)Cl4", "name": "tetrachloro(propyl)tantalum", "formula": "C3H7Cl4Ta", "spin": "singlet", "starts_relaxed": {"by the learned potential": 32, "by DFT, until clearly higher": 3}, "in_PBE0-D3(BJ)": {"bonds_to_the_centre": [{"ligand": "nPr", "count": 1, "distances_Å": {"Ta–C": 2.135}, "bond_order": 0.91, "relaxed_force_constant_N_per_m": 201, "ligand's_intrinsic_charge_e": -0.19}, {"ligand": "Cl", "count": 2, "distances_Å": {"Ta–Cl": 2.314}, "bond_order": 0.94, "relaxed_force_constant_N_per_m": 221, "ligand's_intrinsic_charge_e": -0.32}, {"ligand": "Cl", "count": 1, "distances_Å": {"Ta–Cl": 2.266}, "bond_order": 1.07, "relaxed_force_constant_N_per_m": 261, "ligand's_intrinsic_charge_e": -0.25}, {"ligand": "Cl", "count": 1, "distances_Å": {"Ta–Cl": 2.284}, "bond_order": 1.02, "relaxed_force_constant_N_per_m": 242, "ligand's_intrinsic_charge_e": -0.28}], "angles_degrees": {"C–Ta–Cl": [86, 116, 118], "Cl–Ta–Cl": [90, 93, 126, 172]}, "centre's_charge_e": {"intrinsic": 1.35, "Bader": 2.52}, "dipole_moment_D": 1.82, "highest_filled_level_eV": -8.36, "orbital_gap_eV": 5.2, "zero_point_energy_kJ_per_mol": 259.0, "entropy_at_298_K_J_per_mol_K": 473, "strongest_harmonic_infrared_bands_[cm⁻¹,km/mol]": [[364, 159], [397, 30], [408, 91], [3046, 39], [3127, 53]], "atoms_Å": "Ta 0.000 0.000 0.000; C -0.014 -2.034 3.933; C -0.052 -0.961 2.853; C 0.060 -1.566 1.450; H -0.838 -2.739 3.809; H -0.094 -1.590 4.927; H 0.919 -2.598 3.888; H -0.983 -0.393 2.941; H 0.764 -0.251 3.020; H 1.000 -2.113 1.344; H -0.765 -2.257 1.265; Cl 2.296 0.118 0.261; Cl -2.299 -0.259 0.041; Cl 0.155 -0.649 -2.166; Cl -0.212 2.152 0.734"}}, {"species": "TaHCl4", "name": "tetrachlorohydridotantalum", "formula": "HCl4Ta", "spin": "singlet", "starts_relaxed": {"by the learned potential": 16, "by DFT, until clearly higher": 3}, "in_PBE0-D3(BJ)": {"bonds_to_the_centre": [{"ligand": "H", "count": 1, "distances_Å": {"Ta–H": 1.722}, "bond_order": 0.84, "relaxed_force_constant_N_per_m": 228, "ligand's_intrinsic_charge_e": -0.16}, {"ligand": "Cl", "count": 2, "distances_Å": {"Ta–Cl": 2.29}, "bond_order": 1.01, "relaxed_force_constant_N_per_m": 252, "ligand's_intrinsic_charge_e": -0.28}, {"ligand": "Cl", "count": 2, "distances_Å": {"Ta–Cl": 2.26}, "bond_order": 1.07, "relaxed_force_constant_N_per_m": 268, "ligand's_intrinsic_charge_e": -0.25}], "angles_degrees": {"Cl–Ta–Cl": [96, 122, 157], "Cl–Ta–H": [78, 119]}, "centre's_charge_e": {"intrinsic": 1.21, "Bader": 2.47}, "dipole_moment_D": 0.45, "highest_filled_level_eV": -8.66, "orbital_gap_eV": 5.42, "zero_point_energy_kJ_per_mol": 33.9, "entropy_at_298_K_J_per_mol_K": 381, "strongest_harmonic_infrared_bands_[cm⁻¹,km/mol]": [[368, 20], [383, 256], [409, 11], [906, 17], [1986, 88]], "atoms_Å": "Ta 0.000 0.000 0.000; H 0.245 1.136 -1.271; Cl 2.252 -0.191 -0.365; Cl -2.119 0.804 -0.321; Cl -0.493 -2.144 -0.519; Cl 0.180 0.693 2.144"}}, {"species": "propene", "name": "propene", "formula": "C3H6", "smiles": "C=CC", "spin": "singlet"}], "run_times": ["search over shapes, conformers and spins, with the learned potential OrbMol-v2, 3 runs (6 to 15 atoms): 18 to 86 s each on 4 vCPUs (AMD EPYC).", "PBE0-D3(BJ) relaxations and vibrations, in the DFT code (15 atoms): 661 s on 8 vCPUs (AMD EPYC).", "single points in four functionals, with PBE0's charges and bond orders, in the DFT code, 2 runs (15 atoms): 173 to 195 s each on 8 vCPUs (AMD EPYC).", "PBE0-D3(BJ) relaxations and vibrations, in the DFT code, 2 runs (6 to 9 atoms): 12 to 422 s each on 4 vCPUs (AMD EPYC).", "single points in four functionals, with PBE0's charges and bond orders, in the DFT code, 2 runs (6 to 9 atoms): 27 to 115 s each on 4 vCPUs (AMD EPYC).", "PBE0 single points without and with spin–orbit coupling, in the DFT code, 2 runs (15 atoms): 20 to 22 s each on 8 vCPUs (AMD EPYC).", "CCSD(T) in a triple-zeta basis, and MP2 in a quadruple-zeta one, in the DFT code, 2 runs (15 atoms): 392 to 398 s each on 32 vCPUs (AMD EPYC).", "PBE0 single points without and with spin–orbit coupling, in the DFT code, 2 runs (6 to 9 atoms): 4 to 10 s each on 4 vCPUs (AMD EPYC).", "CCSD(T) in a triple-zeta basis, and MP2 in a quadruple-zeta one, in the DFT code (6 atoms): 32 s on 16 vCPUs (AMD EPYC).", "CCSD(T) in a triple-zeta basis, and MP2 in a quadruple-zeta one, in the DFT code (9 atoms): 7 s on 8 vCPUs (AMD EPYC).", "search for the saddle point, with the learned potential OrbMol-v2 (15 atoms): 172 s on 4 vCPUs (AMD EPYC).", "PBE0-D3(BJ) saddle search and vibrations, in the DFT code (15 atoms): 323 s on 8 vCPUs (AMD EPYC)."]}